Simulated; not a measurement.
{"formula": "LiAl2Br8", "space_group": "C2/m", "property": "magnetic ground state among collinear orders", "method": {"name": "r²SCAN+rVV10", "program": "dft", "known_error": "On oxides and halides that come out as metals without a U in our tests, it told rightly whether a magnet has a net moment or is an antiferromagnet in 25 of 44, and gave moments to 32 of 38 that have no magnetic order. Its competing phases and elements may have used any of our builds. Put on one zero, their energies agreed within 0.13 meV per atom in nine of ten, but about one magnetic run in fifty ended in another state."}, "notes": ["The moments are spins alone, and a site's is that within a sphere whose radius is about 0.4 of its atom's shortest bond.", "A label such as Br1 counts that element's sites, in the structure's order.", "Without a U, r²SCAN+rVV10 can turn an insulating oxide or halide with moments into a metal.", "r²SCAN+rVV10 can give a metal moments that are too large, or that the real one lacks, and can choose the wrong order."], "caution": "Some of these results are doubtful; see the notes after them.", "structure": {"cell": {"a": 14.246, "b": 7.159, "c": 6.414, "beta": 90.98}, "sites": [["Li", "2a", 0, 0, 0], ["Al", "4i", 0.1609, 0, 0.6301], ["Br", "4i", 0.1672, 0, 0.2672], ["Br", "4i", 0.3155, 0, 0.7489], ["Br", "8j", 0.0811, 0.2533, 0.7568]], "relaxed_in": "r²SCAN+rVV10", "starting_structure": "a calculated one from the Alexandria database"}, "values": {"magnetic_order": "antiferromagnetic", "kind_of_order_is_decided_in_this_method": true, "net_moment_μB_per_formula_unit": 0.0, "site_moments_μB": {"Br1": [0.12, -0.12], "Br2": [0.15, -0.15], "Br3": [0.01, -0.01]}, "list_of_orders": [{"order": "spins opposed in none of the Br1–Br2 pairs at 3.72 Å, none at 3.97 Å and all of the Br1–Br1 pairs at 5.67 Å", "energy_meV_per_magnetic_atom": 0.0}, {"order": "parallel spins", "energy_meV_per_magnetic_atom": 0}, {"order": "spins opposed in none of the Br1–Br2 pairs at 3.72 Å, all at 3.97 Å and all of the Br1–Br1 pairs at 5.67 Å", "energy_meV_per_magnetic_atom": 0.1}, {"order": "the ground state's order (spins opposed in all of the Br1–Br2 pairs at 3.72 Å, none at 3.97 Å and all of the Br1–Br1 pairs at 5.67 Å)", "energy_meV_per_magnetic_atom": 0.6}]}, "ground_state": {"method": "r²SCAN+rVV10", "program": "dft", "energy_above_hull_meV_per_atom": 70}, "notes_on_the_results": {"notes": ["By their coarse meshes of k-points, the list's energies can be several meV off.", "The crystal's relaxation moved far from the starting structure.", "Spins are parallel out to 3.59 Å, and opposed in all of the Br1–Br2 pairs at 3.71 Å and in none at 3.97 Å. Each spin is spread over several atoms or lies between them. The spin density's absolute value adds up to 0.96 μB per formula unit, and the moments within atomic spheres, without their signs, to 0.57. The state that counts as parallel spins has a net moment of 0.96 μB per formula unit.", "This is the lowest state found from 19 collinear starts. The list's distances and energies, per magnetic atom, are from rougher runs with fewer k-points, on the structure relaxed from parallel spins. With the two compared states relaxed and with the full k-points, this state lies 2.4 meV per magnetic atom below parallel spins. The list leaves out the starts that lost their opposed spins, or that were compared only on other k-points, and some higher states. With the full k-points, the start that is lowest in the list ends 2.2 meV per magnetic atom above this order, before either is relaxed. On the structure relaxed from parallel spins, this order lies 2.4 meV per magnetic atom below them with the full k-points, and 2.4 below them with a finer mesh. The atoms that count as magnetic here are half of the Br.", "The ground state's Fermi level lies about 0.3 eV below a gap of about 4.5 eV, with 2 holes between them for every 22 atoms."]}}